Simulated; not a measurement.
{"material": "amorphous Al₀.₇Nb₀.₃O₁.₈ on 4H-SiC", "family": "amorphous insulators on GaN and silicon carbide", "design": {"channel": "4H-SiC", "host": "Al", "guest": "Nb", "share": 0.3, "nitrogen": 0}, "what": "one periodic stack of amorphous Al₀.₇Nb₀.₃O₁.₈ and 4H-SiC(0001), with two interfaces", "formula": "Al28Nb12C120H24O84Si120", "method": "Quenched from the melt with the learned potential PET-MAD, and partly relaxed in r²SCAN with the channel's inner planes held. The barriers use this stack's line-up, HSE06 edges for the channel, and dielectric-dependent PBE0 edges for the vibrating glass. The channel is two mirrored halves, whose backs are capped with hydrogen and face each other across a gap.", "check_against_measurements": {"summary": "Barriers for holes were compared with 18 photoemission values from three groups, mostly of simple oxides on GaN. A change of insulator within one group's values was 0.63 eV off, against 1.03 eV for predicting no change, but among the metal oxides alone it was hardly better than predicting no change. Barriers for electrons failed the same check (1.6 eV off, no better than no change), and oxynitrides, the interface's own dipole and the other properties are unchecked.", "properties": {"barrier for holes": {"bar": "missed, with an error in a change of 0.63 eV, where 0.5 was allowed and predicting no change gives 1.03", "least_change_taken_as_resolved": "0.65 eV"}}, "failed": {"barrier for electrons": "an error in a change of 1.63 eV, against a bar of 0.50 and 1.60 for predicting no change"}}, "known_limit": "Against 12 measured cases on GaN and SiC, ten of this method's conduction edges were within about 0.8 eV, as often high as low. MgO's was about 3 eV too low, and that of an oxide of Al and Ti 1.5 eV too high. So a change in the barrier for electrons between insulators was no better than predicting none.", "caveats": ["By our own rule, a cell is partly crystallised if its cations' strongest Bragg peak is over half a perfect crystal's. Glassy ones have 0.15 to 0.4 of it, and some lie between.", "The hybrid's gaps of these glasses can miss those of real films by about 2 eV either way. Silica's is 9.9 eV against a measured 8.9 (Afanas'ev and Stesmans, 2000), and MgO's barriers on GaN are 2.3 eV for holes and 0.1 for electrons, against a measured 1.2 and 2.8 (Supardan and colleagues, 2019)."], "against_photoemission": "This very pair wasn't compared. In the check's Al₂O₃ on 4H-SiC, the insulator's conduction edge over the channel's valence edge is 0.82 eV below one group's measured value, and the barrier for holes is 0.71 eV above one group's measured value. This design may miss by another amount.", "quench_ps": 14.1, "partly_crystallised": false, "strongest_bragg_peak_of_the_cations": 0.338, "barriers_ev": {"electrons": -0.531, "holes": 3.384}, "r2scan_gap_at_one_k_point_ev": 0.619, "largest_force_left_ev_angstrom": 0.066, "structure_from_learned_potential": {"lattice_angstrom": [[9.228, 5.328, 0.0], [-9.228, 5.328, 0.0], [0.0, 0.0, 46.173]], "sites_fractional": [["Si", 0.0038, 0.5011, 0.5927], ["Si", 0.169, 0.8386, 0.593], ["Si", 0.0002, 0.0068, 0.5951], ["Si", 0.1641, 0.3339, 0.5935], ["Si", 0.3341, 0.667, 0.5938], ["Si", 0.338, 0.1721, 0.593], ["Si", 0.5023, 0.502, 0.591], ["Si", 0.6641, 0.8314, 0.5936], ["Si", 0.4994, 0.0044, 0.5948], ["Si", 0.6678, 0.3346, 0.5922], ["Si", 0.8354, 0.669, 0.5939], ["Si", 0.8331, 0.1701, 0.5923], ["C", 0.1685, 0.6698, 0.5803], ["C", 0.3343, 0.0028, 0.5794], ["C", 0.1678, 0.1693, 0.5806], ["C", 0.3322, 0.5, 0.5796], ["C", 0.4991, 0.8357, 0.5809], ["C", 0.5036, 0.3365, 0.5786], ["C", 0.6696, 0.6695, 0.579], ["C", 0.8318, 0.0007, 0.5807], ["C", 0.6661, 0.1673, 0.5792], ["C", 0.8362, 0.5017, 0.58], ["C", 0.0012, 0.8389, 0.5809], ["C", 0.0005, 0.3344, 0.5785], ["Si", 0.1671, 0.6672, 0.5391], ["Si", 0.3336, 0.0003, 0.539], ["Si", 0.1665, 0.1668, 0.5394], ["Si", 0.3326, 0.4997, 0.5389], ["Si", 0.4996, 0.8339, 0.5395], ["Si", 0.5006, 0.3336, 0.5384], ["Si", 0.6675, 0.6674, 0.5387], ["Si", 0.833, 0.9997, 0.5394], ["Si", 0.6662, 0.1664, 0.5388], ["Si", 0.8337, 0.5001, 0.5391], ["Si", 0.0002, 0.8349, 0.5395], ["Si", 0.0001, 0.3335, 0.5385], ["C", 0.1667, 0.5, 0.5255], ["C", 0.3333, 0.8333, 0.5255], ["C", 0.1667, 1.0, 0.5255], ["C", 0.3333, 0.3333, 0.5255], ["C", 0.5, 0.6667, 0.5255], ["C", 0.5, 0.1667, 0.5255], ["C", 0.6667, 0.5, 0.5255], ["C", 0.8333, 0.8333, 0.5255], ["C", 0.6667, 1.0, 0.5255], ["C", 0.8333, 0.3333, 0.5255], ["C", 0.0, 0.6667, 0.5255], ["C", 0.0, 0.1667, 0.5255], ["Si", 0.1667, 0.5, 0.4844], ["Si", 0.3333, 0.8333, 0.4844], ["Si", 0.1667, 1.0, 0.4844], ["Si", 0.3333, 0.3333, 0.4844], ["Si", 0.5, 0.6667, 0.4844], ["Si", 0.5, 0.1667, 0.4844], ["Si", 0.6667, 0.5, 0.4844], ["Si", 0.8333, 0.8333, 0.4844], ["Si", 0.6667, 1.0, 0.4844], ["Si", 0.8333, 0.3333, 0.4844], ["Si", 0.0, 0.6667, 0.4844], ["Si", 0.0, 0.1667, 0.4844], ["C", 0.1667, 0.6667, 0.4708], ["C", 0.3333, 0.0, 0.4708], ["C", 0.1667, 0.1667, 0.4708], ["C", 0.3333, 0.5, 0.4708], ["C", 0.5, 0.8333, 0.4708], ["C", 0.5, 0.3333, 0.4708], ["C", 0.6667, 0.6667, 0.4708], ["C", 0.8333, 0.0, 0.4708], ["C", 0.6667, 0.1667, 0.4708], ["C", 0.8333, 0.5, 0.4708], ["C", 0.0, 0.8333, 0.4708], ["C", 0.0, 0.3333, 0.4708], ["Si", 0.1667, 0.6667, 0.4299], ["Si", 0.3333, 0.0, 0.4299], ["Si", 0.1667, 0.1667, 0.4299], ["Si", 0.3333, 0.5, 0.4299], ["Si", 0.5, 0.8333, 0.4299], ["Si", 0.5, 0.3333, 0.4299], ["Si", 0.6667, 0.6667, 0.4299], ["Si", 0.8333, 0.0, 0.4299], ["Si", 0.6667, 0.1667, 0.4299], ["Si", 0.8333, 0.5, 0.4299], ["Si", 0.0, 0.8333, 0.4299], ["Si", 0.0, 0.3333, 0.4299], ["C", 1.0, 0.5, 0.4164], ["C", 0.1667, 0.8333, 0.4164], ["C", 0.0, 0.0, 0.4164], ["C", 0.1667, 0.3333, 0.4164], ["C", 0.3333, 0.6667, 0.4164], ["C", 0.3333, 0.1667, 0.4164], ["C", 0.5, 0.5, 0.4164], ["C", 0.6667, 0.8333, 0.4164], ["C", 0.5, 1.0, 0.4164], ["C", 0.6667, 0.3333, 0.4164], ["C", 0.8333, 0.6667, 0.4164], ["C", 0.8333, 0.1667, 0.4164], ["Si", 1.0, 0.5, 0.3754], ["Si", 0.1667, 0.8333, 0.3754], ["Si", 0.0, 0.0, 0.3754], ["Si", 0.1667, 0.3333, 0.3754], ["Si", 0.3333, 0.6667, 0.3754], ["Si", 0.3333, 0.1667, 0.3754], ["Si", 0.5, 0.5, 0.3754], ["Si", 0.6667, 0.8333, 0.3754], ["Si", 0.5, 1.0, 0.3754], ["Si", 0.6667, 0.3333, 0.3754], ["Si", 0.8333, 0.6667, 0.3754], ["Si", 0.8333, 0.1667, 0.3754], ["C", 0.1667, 0.6667, 0.3617], ["C", 0.3333, 0.0, 0.3617], ["C", 0.1667, 0.1667, 0.3617], ["C", 0.3333, 0.5, 0.3617], ["C", 0.5, 0.8333, 0.3617], ["C", 0.5, 0.3333, 0.3617], ["C", 0.6667, 0.6667, 0.3617], ["C", 0.8333, 0.0, 0.3617], ["C", 0.6667, 0.1667, 0.3617], ["C", 0.8333, 0.5, 0.3617], ["C", 0.0, 0.8333, 0.3617], ["C", 0.0, 0.3333, 0.3617], ["H", 0.1667, 0.6667, 0.3386], ["H", 0.3333, 0.0, 0.3386], ["H", 0.1667, 0.1667, 0.3386], ["H", 0.3333, 0.5, 0.3386], ["H", 0.5, 0.8333, 0.3386], ["H", 0.5, 0.3333, 0.3386], ["H", 0.6667, 0.6667, 0.3386], ["H", 0.8333, 0.0, 0.3386], ["H", 0.6667, 0.1667, 0.3386], ["H", 0.8333, 0.5, 0.3386], ["H", 0.0, 0.8333, 0.3386], ["H", 0.0, 0.3333, 0.3386], ["Si", 0.997, 0.5009, 0.9998], ["Si", 0.163, 0.8333, 0.0002], ["Si", 0.9966, 0.0039, 0.9984], ["Si", 0.1663, 0.342, 0.9971], ["Si", 0.333, 0.6746, 0.0013], ["Si", 0.3288, 0.1647, 0.9995], ["Si", 0.5035, 0.5084, 0.9985], ["Si", 0.6678, 0.8372, 0.0023], ["Si", 0.4937, 0.0007, 0.9983], ["Si", 0.6609, 0.3312, 0.9987], ["Si", 0.8344, 0.6713, 0.0018], ["Si", 0.8303, 0.1664, 0.999], ["C", 0.1636, 0.6673, 0.0148], ["C", 0.3308, 0.0006, 0.0141], ["C", 0.165, 0.1721, 0.0116], ["C", 0.3352, 0.5054, 0.0123], ["C", 0.5, 0.8389, 0.0136], ["C", 0.4973, 0.3367, 0.0122], ["C", 0.6667, 0.6688, 0.0148], ["C", 0.833, 0.0033, 0.0145], ["C", 0.6625, 0.1665, 0.0124], ["C", 0.8288, 0.4995, 0.0126], ["C", 0.9995, 0.8382, 0.0136], ["C", 0.9979, 0.3339, 0.013], ["Si", 0.1661, 0.6666, 0.0548], ["Si", 0.3332, 0.0001, 0.0544], ["Si", 0.166, 0.1678, 0.0534], ["Si", 0.3335, 0.5004, 0.0539], ["Si", 0.4998, 0.8349, 0.0546], ["Si", 0.4996, 0.3341, 0.0538], ["Si", 0.6664, 0.6665, 0.055], ["Si", 0.8339, 0.001, 0.0547], ["Si", 0.6657, 0.1664, 0.0538], ["Si", 0.8324, 0.4993, 0.0541], ["Si", 0.0002, 0.8347, 0.0544], ["Si", 0.0, 0.3331, 0.0539], ["C", 0.1667, 0.5, 0.068], ["C", 0.3333, 0.8333, 0.068], ["C", 0.1667, 1.0, 0.068], ["C", 0.3333, 0.3333, 0.068], ["C", 0.5, 0.6667, 0.068], ["C", 0.5, 0.1667, 0.068], ["C", 0.6667, 0.5, 0.068], ["C", 0.8333, 0.8333, 0.068], ["C", 0.6667, 1.0, 0.068], ["C", 0.8333, 0.3333, 0.068], ["C", 0.0, 0.6667, 0.068], ["C", 0.0, 0.1667, 0.068], ["Si", 0.1667, 0.5, 0.1091], ["Si", 0.3333, 0.8333, 0.1091], ["Si", 0.1667, 1.0, 0.1091], ["Si", 0.3333, 0.3333, 0.1091], ["Si", 0.5, 0.6667, 0.1091], ["Si", 0.5, 0.1667, 0.1091], ["Si", 0.6667, 0.5, 0.1091], ["Si", 0.8333, 0.8333, 0.1091], ["Si", 0.6667, 1.0, 0.1091], ["Si", 0.8333, 0.3333, 0.1091], ["Si", 0.0, 0.6667, 0.1091], ["Si", 0.0, 0.1667, 0.1091], ["C", 0.1667, 0.6667, 0.1227], ["C", 0.3333, 0.0, 0.1227], ["C", 0.1667, 0.1667, 0.1227], ["C", 0.3333, 0.5, 0.1227], ["C", 0.5, 0.8333, 0.1227], ["C", 0.5, 0.3333, 0.1227], ["C", 0.6667, 0.6667, 0.1227], ["C", 0.8333, 0.0, 0.1227], ["C", 0.6667, 0.1667, 0.1227], ["C", 0.8333, 0.5, 0.1227], ["C", 0.0, 0.8333, 0.1227], ["C", 0.0, 0.3333, 0.1227], ["Si", 0.1667, 0.6667, 0.1636], ["Si", 0.3333, 0.0, 0.1636], ["Si", 0.1667, 0.1667, 0.1636], ["Si", 0.3333, 0.5, 0.1636], ["Si", 0.5, 0.8333, 0.1636], ["Si", 0.5, 0.3333, 0.1636], ["Si", 0.6667, 0.6667, 0.1636], ["Si", 0.8333, 0.0, 0.1636], ["Si", 0.6667, 0.1667, 0.1636], ["Si", 0.8333, 0.5, 0.1636], ["Si", 0.0, 0.8333, 0.1636], ["Si", 0.0, 0.3333, 0.1636], ["C", 1.0, 0.5, 0.1771], ["C", 0.1667, 0.8333, 0.1771], ["C", 0.0, 0.0, 0.1771], ["C", 0.1667, 0.3333, 0.1771], ["C", 0.3333, 0.6667, 0.1771], ["C", 0.3333, 0.1667, 0.1771], ["C", 0.5, 0.5, 0.1771], ["C", 0.6667, 0.8333, 0.1771], ["C", 0.5, 1.0, 0.1771], ["C", 0.6667, 0.3333, 0.1771], ["C", 0.8333, 0.6667, 0.1771], ["C", 0.8333, 0.1667, 0.1771], ["Si", 1.0, 0.5, 0.2181], ["Si", 0.1667, 0.8333, 0.2181], ["Si", 0.0, 0.0, 0.2181], ["Si", 0.1667, 0.3333, 0.2181], ["Si", 0.3333, 0.6667, 0.2181], ["Si", 0.3333, 0.1667, 0.2181], ["Si", 0.5, 0.5, 0.2181], ["Si", 0.6667, 0.8333, 0.2181], ["Si", 0.5, 1.0, 0.2181], ["Si", 0.6667, 0.3333, 0.2181], ["Si", 0.8333, 0.6667, 0.2181], ["Si", 0.8333, 0.1667, 0.2181], ["C", 0.1667, 0.6667, 0.2318], ["C", 0.3333, 0.0, 0.2318], ["C", 0.1667, 0.1667, 0.2318], ["C", 0.3333, 0.5, 0.2318], ["C", 0.5, 0.8333, 0.2318], ["C", 0.5, 0.3333, 0.2318], ["C", 0.6667, 0.6667, 0.2318], ["C", 0.8333, 0.0, 0.2318], ["C", 0.6667, 0.1667, 0.2318], ["C", 0.8333, 0.5, 0.2318], ["C", 0.0, 0.8333, 0.2318], ["C", 0.0, 0.3333, 0.2318], ["H", 0.1667, 0.6667, 0.255], ["H", 0.3333, 0.0, 0.255], ["H", 0.1667, 0.1667, 0.255], ["H", 0.3333, 0.5, 0.255], ["H", 0.5, 0.8333, 0.255], ["H", 0.5, 0.3333, 0.255], ["H", 0.6667, 0.6667, 0.255], ["H", 0.8333, 0.0, 0.255], ["H", 0.6667, 0.1667, 0.255], ["H", 0.8333, 0.5, 0.255], ["H", 0.0, 0.8333, 0.255], ["H", 0.0, 0.3333, 0.255], ["Al", 0.2971, 0.8325, 0.9437], ["O", 0.3597, 0.7858, 0.7396], ["O", 0.3212, 0.6709, 0.8689], ["O", 0.1996, 0.6491, 0.9203], ["O", 0.1524, 0.5391, 0.685], ["Nb", 0.8332, 0.4895, 0.7554], ["O", 0.0801, 0.7591, 0.8819], ["Nb", 0.7003, 0.6937, 0.9423], ["O", 0.2547, 0.8034, 0.688], ["O", 0.8674, 0.5059, 0.6737], ["Nb", 0.8741, 0.826, 0.739], ["Al", 0.1734, 0.1405, 0.7421], ["O", 0.4255, 0.135, 0.8022], ["O", 0.5157, 0.7753, 0.829], ["O", 0.1737, 0.8453, 0.6288], ["O", 0.8219, 0.1511, 0.964], ["Al", 0.6193, 0.2319, 0.8102], ["O", 0.3285, 0.6482, 0.6294], ["O", 0.9214, 0.4151, 0.7321], ["O", 0.9922, 0.8201, 0.679], ["O", 0.6335, 0.3924, 0.73], ["O", 0.5632, 0.2991, 0.8427], ["O", 0.6734, 0.633, 0.675], ["O", 0.2129, 0.3637, 0.885], ["O", 0.1876, 0.0147, 0.7643], ["O", 0.1204, 0.1347, 0.8098], ["O", 0.362, 0.1871, 0.6273], ["Al", 0.8199, 0.1335, 0.8235], ["Al", 0.4759, 0.8528, 0.859], ["Al", 0.8625, 0.0403, 0.9434], ["O", 0.9473, 0.2522, 0.797], ["O", 0.677, 0.835, 0.9671], ["O", 0.4694, 0.9905, 0.962], ["Al", 0.3475, 0.312, 0.8906], ["O", 0.9817, 0.6114, 0.7793], ["O", 0.1916, 0.2939, 0.7595], ["Al", 0.1328, 0.6418, 0.8001], ["O", 0.4984, 0.7761, 0.6853], ["O", 0.8779, 0.6562, 0.7301], ["Nb", 0.4952, 0.2305, 0.7135], ["O", 0.6539, 0.9635, 0.8698], ["Al", 0.1928, 0.4974, 0.6491], ["O", 0.3481, 0.4895, 0.67], ["Al", 0.2362, 0.9446, 0.8804], ["O", 0.8066, 0.5528, 0.8574], ["Al", 0.4894, 0.1583, 0.8691], ["O", 0.3245, 0.6878, 0.9656], ["O", 0.3264, 0.543, 0.7248], ["Nb", 0.5206, 0.9617, 0.7597], ["Al", 0.1421, 0.6251, 0.884], ["O", 0.8332, 0.6815, 0.9656], ["Al", 0.8963, 0.4482, 0.8491], ["O", 0.3178, 0.9588, 0.9154], ["Al", 0.9682, 0.4512, 0.6957], ["O", 0.7761, 0.2687, 0.8349], ["O", 0.6374, 0.3064, 0.9629], ["Al", 0.8931, 0.7193, 0.8794], ["O", 0.1107, 0.243, 0.6864], ["O", 0.5971, 0.2357, 0.6803], ["O", 0.2079, 0.5455, 0.7821], ["O", 0.3102, 0.1422, 0.8754], ["Al", 0.4899, 0.1664, 0.6478], ["O", 0.6342, 0.5989, 0.8189], ["O", 0.8391, 0.1898, 0.6277], ["O", 0.9964, 0.0344, 0.6305], ["Nb", 0.1855, 0.8982, 0.6679], ["Al", 0.1655, 0.5313, 0.9504], ["O", 0.9056, 0.295, 0.6743], ["Al", 0.2734, 0.3874, 0.7022], ["O", 0.5343, 0.5415, 0.9625], ["O", 0.4721, 0.4737, 0.869], ["O", 0.162, 0.8261, 0.9655], ["O", 0.4974, 0.0229, 0.6298], ["O", 0.0047, 0.5046, 0.965], ["Al", 0.804, 0.9713, 0.8863], ["O", 0.7569, 0.8802, 0.9199], ["O", 0.5819, 0.1907, 0.9013], ["Nb", 0.1412, 0.3167, 0.797], ["O", 0.3342, 0.152, 0.9647], ["Al", 0.3297, 0.5118, 0.8596], ["O", 0.6443, 0.8067, 0.6288], ["O", 0.8933, 0.8825, 0.8677], ["O", 0.1456, 0.3354, 0.6291], ["O", 0.1196, 0.9381, 0.8372], ["Nb", 0.6524, 0.7698, 0.8053], ["Al", 0.0196, 0.2757, 0.8837], ["Nb", 0.2368, 0.9957, 0.8021], ["O", 0.0624, 0.5743, 0.834], ["O", 0.841, 0.6673, 0.6284], ["O", 0.0094, 0.4882, 0.6285], ["O", 0.0083, 0.015, 0.7272], ["Al", 0.6643, 0.9021, 0.7019], ["O", 0.9964, 0.432, 0.8801], ["Al", 0.3209, 0.6927, 0.703], ["O", 0.2609, 0.8325, 0.7968], ["Nb", 0.9608, 0.1499, 0.6595], ["O", 0.9815, 0.0058, 0.9634], ["O", 0.4384, 0.3153, 0.921], ["Nb", 0.4862, 0.1824, 0.9372], ["Nb", 0.5342, 0.6473, 0.6552], ["O", 0.3261, 0.2606, 0.7176], ["O", 0.8127, 0.9589, 0.818], ["O", 0.8153, 0.7996, 0.777], ["Al", 0.3507, 0.6325, 0.7582], ["O", 0.67, 0.3236, 0.6283], ["O", 0.2689, 0.4332, 0.8263], ["Al", 0.8445, 0.6543, 0.6656], ["O", 0.4662, 0.0872, 0.7414], ["O", 0.7095, 0.791, 0.7214], ["Al", 0.9923, 0.0093, 0.8374], ["O", 0.5102, 0.5125, 0.626], ["O", 0.707, 0.3674, 0.7841], ["Al", 0.618, 0.4834, 0.848], ["O", 0.654, 0.0014, 0.7322], ["O", 0.8045, 0.0032, 0.678], ["O", 0.1746, 0.3777, 0.9621], ["O", 0.3959, 0.9675, 0.8585], ["O", 0.3333, 0.0843, 0.6775], ["O", 0.953, 0.1529, 0.853], ["O", 0.7636, 0.65, 0.9075], ["Al", 0.8351, 0.3599, 0.6467], ["O", 0.9249, 0.1342, 0.908], ["O", 0.5282, 0.759, 0.7729], ["O", 0.6297, 0.0665, 0.7945]]}, "structure_after_r2scan": {"lattice_angstrom": [[9.228, 5.328, 0.0], [-9.228, 5.328, 0.0], [0.0, 0.0, 46.173]], "sites_fractional": [["Si", 0.0029, 0.4981, 0.5931], ["Si", 0.1686, 0.8353, 0.5936], ["Si", 0.9998, 0.0034, 0.5949], ["Si", 0.1632, 0.3309, 0.5937], ["Si", 0.3337, 0.6641, 0.5941], ["Si", 0.3372, 0.1691, 0.5934], ["Si", 0.5014, 0.4981, 0.591], ["Si", 0.663, 0.8281, 0.5938], ["Si", 0.4989, 0.001, 0.5947], ["Si", 0.6674, 0.3318, 0.5923], ["Si", 0.8355, 0.666, 0.5942], ["Si", 0.832, 0.1667, 0.5924], ["C", 0.168, 0.667, 0.5808], ["C", 0.3333, 1.0, 0.5798], ["C", 0.1675, 0.1669, 0.5809], ["C", 0.3318, 0.4975, 0.5799], ["C", 0.4985, 0.8329, 0.5811], ["C", 0.5026, 0.3332, 0.5789], ["C", 0.6692, 0.6665, 0.5794], ["C", 0.8309, 0.9977, 0.581], ["C", 0.6656, 0.1648, 0.5794], ["C", 0.8356, 0.4993, 0.5803], ["C", 0.0011, 0.8359, 0.5813], ["C", 0.9997, 0.3318, 0.5789], ["Si", 0.1671, 0.6668, 0.5393], ["Si", 0.3332, 0.9998, 0.5391], ["Si", 0.1667, 0.1666, 0.5394], ["Si", 0.3324, 0.4993, 0.5389], ["Si", 0.4994, 0.8334, 0.5395], ["Si", 0.5006, 0.3331, 0.5385], ["Si", 0.6675, 0.6669, 0.5388], ["Si", 0.8327, 0.9992, 0.5394], ["Si", 0.6662, 0.166, 0.5388], ["Si", 0.8336, 0.4996, 0.5391], ["Si", 0.0003, 0.8344, 0.5396], ["Si", 0.9999, 0.333, 0.5386], ["C", 0.1667, 0.5, 0.5255], ["C", 0.3333, 0.8333, 0.5255], ["C", 0.1667, 1.0, 0.5255], ["C", 0.3333, 0.3333, 0.5255], ["C", 0.5, 0.6667, 0.5255], ["C", 0.5, 0.1667, 0.5255], ["C", 0.6667, 0.5, 0.5255], ["C", 0.8333, 0.8333, 0.5255], ["C", 0.6667, 1.0, 0.5255], ["C", 0.8333, 0.3333, 0.5255], ["C", 0.0, 0.6667, 0.5255], ["C", 0.0, 0.1667, 0.5255], ["Si", 0.1667, 0.5, 0.4844], ["Si", 0.3333, 0.8333, 0.4844], ["Si", 0.1667, 1.0, 0.4844], ["Si", 0.3333, 0.3333, 0.4844], ["Si", 0.5, 0.6667, 0.4844], ["Si", 0.5, 0.1667, 0.4844], ["Si", 0.6667, 0.5, 0.4844], ["Si", 0.8333, 0.8333, 0.4844], ["Si", 0.6667, 1.0, 0.4844], ["Si", 0.8333, 0.3333, 0.4844], ["Si", 0.0, 0.6667, 0.4844], ["Si", 0.0, 0.1667, 0.4844], ["C", 0.1667, 0.6667, 0.4708], ["C", 0.3333, 0.0, 0.4708], ["C", 0.1667, 0.1667, 0.4708], ["C", 0.3333, 0.5, 0.4708], ["C", 0.5, 0.8333, 0.4708], ["C", 0.5, 0.3333, 0.4708], ["C", 0.6667, 0.6667, 0.4708], ["C", 0.8333, 0.0, 0.4708], ["C", 0.6667, 0.1667, 0.4708], ["C", 0.8333, 0.5, 0.4708], ["C", 0.0, 0.8333, 0.4708], ["C", 0.0, 0.3333, 0.4708], ["Si", 0.1667, 0.6667, 0.4299], ["Si", 0.3333, 0.0, 0.4299], ["Si", 0.1667, 0.1667, 0.4299], ["Si", 0.3333, 0.5, 0.4299], ["Si", 0.5, 0.8333, 0.4299], ["Si", 0.5, 0.3333, 0.4299], ["Si", 0.6667, 0.6667, 0.4299], ["Si", 0.8333, 0.0, 0.4299], ["Si", 0.6667, 0.1667, 0.4299], ["Si", 0.8333, 0.5, 0.4299], ["Si", 0.0, 0.8333, 0.4299], ["Si", 0.0, 0.3333, 0.4299], ["C", 1.0, 0.5, 0.4164], ["C", 0.1667, 0.8333, 0.4164], ["C", 0.0, 0.0, 0.4164], ["C", 0.1667, 0.3333, 0.4164], ["C", 0.3333, 0.6667, 0.4164], ["C", 0.3333, 0.1667, 0.4164], ["C", 0.5, 0.5, 0.4164], ["C", 0.6667, 0.8333, 0.4164], ["C", 0.5, 1.0, 0.4164], ["C", 0.6667, 0.3333, 0.4164], ["C", 0.8333, 0.6667, 0.4164], ["C", 0.8333, 0.1667, 0.4164], ["Si", 1.0, 0.5, 0.3754], ["Si", 0.1667, 0.8333, 0.3754], ["Si", 0.0, 0.0, 0.3754], ["Si", 0.1667, 0.3333, 0.3754], ["Si", 0.3333, 0.6667, 0.3754], ["Si", 0.3333, 0.1667, 0.3754], ["Si", 0.5, 0.5, 0.3754], ["Si", 0.6667, 0.8333, 0.3754], ["Si", 0.5, 1.0, 0.3754], ["Si", 0.6667, 0.3333, 0.3754], ["Si", 0.8333, 0.6667, 0.3754], ["Si", 0.8333, 0.1667, 0.3754], ["C", 0.1667, 0.6667, 0.3617], ["C", 0.3333, 0.0, 0.3617], ["C", 0.1667, 0.1667, 0.3617], ["C", 0.3333, 0.5, 0.3617], ["C", 0.5, 0.8333, 0.3617], ["C", 0.5, 0.3333, 0.3617], ["C", 0.6667, 0.6667, 0.3617], ["C", 0.8333, 0.0, 0.3617], ["C", 0.6667, 0.1667, 0.3617], ["C", 0.8333, 0.5, 0.3617], ["C", 0.0, 0.8333, 0.3617], ["C", 0.0, 0.3333, 0.3617], ["H", 0.1667, 0.6667, 0.3386], ["H", 0.3333, 0.0, 0.3386], ["H", 0.1667, 0.1667, 0.3386], ["H", 0.3333, 0.5, 0.3386], ["H", 0.5, 0.8333, 0.3386], ["H", 0.5, 0.3333, 0.3386], ["H", 0.6667, 0.6667, 0.3386], ["H", 0.8333, 0.0, 0.3386], ["H", 0.6667, 0.1667, 0.3386], ["H", 0.8333, 0.5, 0.3386], ["H", 0.0, 0.8333, 0.3386], ["H", 0.0, 0.3333, 0.3386], ["Si", 0.9986, 0.4989, 0.0], ["Si", 0.1642, 0.8311, 0.0001], ["Si", 0.9975, 0.0009, 0.9986], ["Si", 0.1664, 0.3382, 0.9975], ["Si", 0.3331, 0.6714, 0.0014], ["Si", 0.3312, 0.1631, 0.9994], ["Si", 0.5029, 0.5052, 0.9994], ["Si", 0.67, 0.8353, 0.0024], ["Si", 0.4948, 0.998, 0.9991], ["Si", 0.6634, 0.3296, 0.9999], ["Si", 0.835, 0.6691, 0.0021], ["Si", 0.8299, 0.1632, 0.9994], ["C", 0.1646, 0.6657, 0.0148], ["C", 0.3313, 0.9986, 0.014], ["C", 0.1664, 0.1693, 0.0114], ["C", 0.3349, 0.5028, 0.0126], ["C", 0.5013, 0.8358, 0.0134], ["C", 0.4986, 0.3349, 0.0123], ["C", 0.6671, 0.6669, 0.0148], ["C", 0.8342, 0.0013, 0.0148], ["C", 0.6633, 0.1644, 0.013], ["C", 0.8307, 0.4983, 0.0127], ["C", 0.0005, 0.8358, 0.0135], ["C", 0.9978, 0.3312, 0.013], ["Si", 0.1661, 0.6663, 0.0548], ["Si", 0.333, 0.9996, 0.0544], ["Si", 0.1662, 0.1672, 0.0534], ["Si", 0.3334, 0.5, 0.054], ["Si", 0.5001, 0.8343, 0.0546], ["Si", 0.4995, 0.3336, 0.054], ["Si", 0.6665, 0.6664, 0.0551], ["Si", 0.8341, 0.0006, 0.0548], ["Si", 0.6657, 0.1658, 0.0541], ["Si", 0.8328, 0.4992, 0.0543], ["Si", 0.0004, 0.8343, 0.0544], ["Si", 0.9998, 0.3325, 0.0539], ["C", 0.1667, 0.5, 0.068], ["C", 0.3333, 0.8333, 0.068], ["C", 0.1667, 1.0, 0.068], ["C", 0.3333, 0.3333, 0.068], ["C", 0.5, 0.6667, 0.068], ["C", 0.5, 0.1667, 0.068], ["C", 0.6667, 0.5, 0.068], ["C", 0.8333, 0.8333, 0.068], ["C", 0.6667, 1.0, 0.068], ["C", 0.8333, 0.3333, 0.068], ["C", 0.0, 0.6667, 0.068], ["C", 0.0, 0.1667, 0.068], ["Si", 0.1667, 0.5, 0.1091], ["Si", 0.3333, 0.8333, 0.1091], ["Si", 0.1667, 1.0, 0.1091], ["Si", 0.3333, 0.3333, 0.1091], ["Si", 0.5, 0.6667, 0.1091], ["Si", 0.5, 0.1667, 0.1091], ["Si", 0.6667, 0.5, 0.1091], ["Si", 0.8333, 0.8333, 0.1091], ["Si", 0.6667, 1.0, 0.1091], ["Si", 0.8333, 0.3333, 0.1091], ["Si", 0.0, 0.6667, 0.1091], ["Si", 0.0, 0.1667, 0.1091], ["C", 0.1667, 0.6667, 0.1227], ["C", 0.3333, 0.0, 0.1227], ["C", 0.1667, 0.1667, 0.1227], ["C", 0.3333, 0.5, 0.1227], ["C", 0.5, 0.8333, 0.1227], ["C", 0.5, 0.3333, 0.1227], ["C", 0.6667, 0.6667, 0.1227], ["C", 0.8333, 0.0, 0.1227], ["C", 0.6667, 0.1667, 0.1227], ["C", 0.8333, 0.5, 0.1227], ["C", 0.0, 0.8333, 0.1227], ["C", 0.0, 0.3333, 0.1227], ["Si", 0.1667, 0.6667, 0.1636], ["Si", 0.3333, 0.0, 0.1636], ["Si", 0.1667, 0.1667, 0.1636], ["Si", 0.3333, 0.5, 0.1636], ["Si", 0.5, 0.8333, 0.1636], ["Si", 0.5, 0.3333, 0.1636], ["Si", 0.6667, 0.6667, 0.1636], ["Si", 0.8333, 0.0, 0.1636], ["Si", 0.6667, 0.1667, 0.1636], ["Si", 0.8333, 0.5, 0.1636], ["Si", 0.0, 0.8333, 0.1636], ["Si", 0.0, 0.3333, 0.1636], ["C", 1.0, 0.5, 0.1771], ["C", 0.1667, 0.8333, 0.1771], ["C", 0.0, 0.0, 0.1771], ["C", 0.1667, 0.3333, 0.1771], ["C", 0.3333, 0.6667, 0.1771], ["C", 0.3333, 0.1667, 0.1771], ["C", 0.5, 0.5, 0.1771], ["C", 0.6667, 0.8333, 0.1771], ["C", 0.5, 1.0, 0.1771], ["C", 0.6667, 0.3333, 0.1771], ["C", 0.8333, 0.6667, 0.1771], ["C", 0.8333, 0.1667, 0.1771], ["Si", 1.0, 0.5, 0.2181], ["Si", 0.1667, 0.8333, 0.2181], ["Si", 0.0, 0.0, 0.2181], ["Si", 0.1667, 0.3333, 0.2181], ["Si", 0.3333, 0.6667, 0.2181], ["Si", 0.3333, 0.1667, 0.2181], ["Si", 0.5, 0.5, 0.2181], ["Si", 0.6667, 0.8333, 0.2181], ["Si", 0.5, 1.0, 0.2181], ["Si", 0.6667, 0.3333, 0.2181], ["Si", 0.8333, 0.6667, 0.2181], ["Si", 0.8333, 0.1667, 0.2181], ["C", 0.1667, 0.6667, 0.2318], ["C", 0.3333, 0.0, 0.2318], ["C", 0.1667, 0.1667, 0.2318], ["C", 0.3333, 0.5, 0.2318], ["C", 0.5, 0.8333, 0.2318], ["C", 0.5, 0.3333, 0.2318], ["C", 0.6667, 0.6667, 0.2318], ["C", 0.8333, 0.0, 0.2318], ["C", 0.6667, 0.1667, 0.2318], ["C", 0.8333, 0.5, 0.2318], ["C", 0.0, 0.8333, 0.2318], ["C", 0.0, 0.3333, 0.2318], ["H", 0.1667, 0.6667, 0.255], ["H", 0.3333, 0.0, 0.255], ["H", 0.1667, 0.1667, 0.255], ["H", 0.3333, 0.5, 0.255], ["H", 0.5, 0.8333, 0.255], ["H", 0.5, 0.3333, 0.255], ["H", 0.6667, 0.6667, 0.255], ["H", 0.8333, 0.0, 0.255], ["H", 0.6667, 0.1667, 0.255], ["H", 0.8333, 0.5, 0.255], ["H", 0.0, 0.8333, 0.255], ["H", 0.0, 0.3333, 0.255], ["Al", 0.2958, 0.8222, 0.9434], ["O", 0.3606, 0.7666, 0.7418], ["O", 0.3371, 0.6583, 0.8693], ["O", 0.2032, 0.6332, 0.9194], ["O", 0.1517, 0.5342, 0.6855], ["Nb", 0.8389, 0.4648, 0.7571], ["O", 0.0847, 0.7383, 0.8827], ["Nb", 0.6953, 0.6795, 0.9422], ["O", 0.2639, 0.799, 0.6901], ["O", 0.8628, 0.4941, 0.6747], ["Nb", 0.887, 0.8106, 0.738], ["Al", 0.1839, 0.1278, 0.7433], ["O", 0.4317, 0.1143, 0.8045], ["O", 0.5325, 0.7543, 0.8303], ["O", 0.1738, 0.8383, 0.6297], ["O", 0.815, 0.1401, 0.9646], ["Al", 0.6267, 0.2073, 0.8117], ["O", 0.3291, 0.6435, 0.63], ["O", 0.927, 0.3943, 0.7328], ["O", 0.994, 0.8029, 0.6816], ["O", 0.6389, 0.3741, 0.7309], ["O", 0.5734, 0.2801, 0.8441], ["O", 0.6725, 0.6247, 0.6746], ["O", 0.2258, 0.3495, 0.8876], ["O", 0.2031, 0.0055, 0.7657], ["O", 0.1281, 0.106, 0.8118], ["O", 0.3607, 0.1816, 0.628], ["Al", 0.8169, 0.095, 0.8329], ["Al", 0.4911, 0.8407, 0.8581], ["Al", 0.8419, 0.0139, 0.9458], ["O", 0.9472, 0.2142, 0.8038], ["O", 0.6874, 0.8355, 0.9668], ["O", 0.4725, 0.9868, 0.9626], ["Al", 0.3609, 0.2978, 0.8914], ["O", 0.9793, 0.573, 0.7836], ["O", 0.1907, 0.2723, 0.7621], ["Al", 0.1355, 0.617, 0.8038], ["O", 0.5024, 0.7638, 0.6872], ["O", 0.8915, 0.6371, 0.7335], ["Nb", 0.4988, 0.217, 0.7134], ["O", 0.6837, 0.9698, 0.8642], ["Al", 0.1907, 0.4932, 0.6493], ["O", 0.3464, 0.483, 0.6707], ["Al", 0.2395, 0.9273, 0.8792], ["O", 0.8138, 0.5292, 0.8598], ["Al", 0.5006, 0.1416, 0.8715], ["O", 0.3241, 0.6827, 0.9655], ["O", 0.3213, 0.5245, 0.7258], ["Nb", 0.5277, 0.9441, 0.7593], ["Al", 0.1488, 0.6067, 0.8828], ["O", 0.8308, 0.6761, 0.9658], ["Al", 0.9006, 0.4208, 0.8524], ["O", 0.3192, 0.9422, 0.9144], ["Al", 0.9676, 0.4422, 0.6964], ["O", 0.7807, 0.2433, 0.8374], ["O", 0.6464, 0.3045, 0.9639], ["Al", 0.8988, 0.696, 0.8819], ["O", 0.112, 0.2304, 0.6865], ["O", 0.5972, 0.2225, 0.6801], ["O", 0.2139, 0.5254, 0.7853], ["O", 0.3246, 0.1303, 0.8763], ["Al", 0.4909, 0.1606, 0.6471], ["O", 0.653, 0.5824, 0.8192], ["O", 0.8371, 0.183, 0.6282], ["O", 0.9967, 0.028, 0.6307], ["Nb", 0.1882, 0.8862, 0.669], ["Al", 0.1663, 0.5233, 0.9503], ["O", 0.9084, 0.2882, 0.6746], ["Al", 0.2742, 0.3735, 0.702], ["O", 0.5313, 0.5368, 0.9631], ["O", 0.4828, 0.4587, 0.8689], ["O", 0.1651, 0.8233, 0.9654], ["O", 0.4972, 0.0166, 0.6298], ["O", 0.0079, 0.5017, 0.9652], ["Al", 0.8195, 0.9609, 0.8868], ["O", 0.7391, 0.8593, 0.9182], ["O", 0.5942, 0.1719, 0.9034], ["Nb", 0.1397, 0.288, 0.8], ["O", 0.3437, 0.1526, 0.9644], ["Al", 0.3396, 0.4952, 0.861], ["O", 0.6421, 0.8005, 0.6293], ["O", 0.9029, 0.8612, 0.8706], ["O", 0.1438, 0.3307, 0.6297], ["O", 0.1393, 0.9269, 0.8421], ["Nb", 0.6663, 0.7501, 0.8051], ["Al", 0.0326, 0.2574, 0.8883], ["Nb", 0.2434, 0.9811, 0.804], ["O", 0.073, 0.5543, 0.8388], ["O", 0.8437, 0.6637, 0.6287], ["O", 0.0082, 0.4837, 0.6291], ["O", 0.0221, 0.0005, 0.7277], ["Al", 0.6733, 0.8858, 0.7023], ["O", 0.0021, 0.4064, 0.8827], ["Al", 0.3227, 0.6791, 0.7041], ["O", 0.2502, 0.808, 0.8005], ["Nb", 0.9627, 0.1435, 0.6591], ["O", 0.9795, 0.9989, 0.9637], ["O", 0.4604, 0.3116, 0.9208], ["Nb", 0.4995, 0.1751, 0.939], ["Nb", 0.5328, 0.6391, 0.6546], ["O", 0.3326, 0.2531, 0.7188], ["O", 0.8258, 0.9317, 0.8207], ["O", 0.8268, 0.7907, 0.7759], ["Al", 0.3516, 0.6111, 0.7599], ["O", 0.6699, 0.319, 0.6286], ["O", 0.2657, 0.4038, 0.8292], ["Al", 0.8442, 0.6447, 0.6656], ["O", 0.4762, 0.0714, 0.7403], ["O", 0.7213, 0.7739, 0.7208], ["Al", 0.0043, 0.9861, 0.8405], ["O", 0.5075, 0.5027, 0.6263], ["O", 0.7081, 0.3368, 0.7845], ["Al", 0.6286, 0.4643, 0.8488], ["O", 0.6671, 0.9826, 0.7332], ["O", 0.8118, 0.9951, 0.6787], ["O", 0.1758, 0.3719, 0.9625], ["O", 0.4116, 0.9532, 0.8593], ["O", 0.3309, 0.0738, 0.6785], ["O", 0.9681, 0.1261, 0.858], ["O", 0.7652, 0.6305, 0.9091], ["Al", 0.8345, 0.3506, 0.6469], ["O", 0.9244, 0.1137, 0.9111], ["O", 0.5325, 0.7327, 0.7737], ["O", 0.6207, 0.0362, 0.7948]]}, "definitions": "The barrier for holes is the channel's valence edge less the insulator's, and that for electrons is the insulator's conduction edge less the channel's. By our own rule, the glass's valence edge passes over one filled level for every 20 anions, which in oxides usually puts it 0.2 to 0.7 eV under the highest, and with nitrogen can put it further. Its conduction edge passes over up to as many empty levels that are spread over fewer than ten atoms.", "run_times": ["r²SCAN and HSE06 on the channel's crystal (8 atoms): 8 s on 16 vCPUs (Intel Xeon).", "melt, quench and vibrations of the glass with PET-MAD, 6 runs (112 atoms): 2,189 to 4,916 s each on 4 vCPUs (AMD EPYC).", "r²SCAN relaxation of the glass in the DFT code, 6 runs (112 atoms): 214 to 673 s each on 16 vCPUs (AMD EPYC, Intel Xeon).", "levels of the glass in the DFT code, once with HSE06 and twice with dielectric-dependent PBE0, 6 runs (112 atoms): 176 to 560 s each on 16 vCPUs (AMD EPYC, Intel Xeon).", "melt and quench of the insulator on the channel with PET-MAD, 10 runs (292 atoms): 1,236 to 1,705 s each on 16 vCPUs (AMD EPYC, Intel Xeon).", "r²SCAN relaxation of the stack in the DFT code, 10 runs (388 atoms): 157 to 416 s each on 16 vCPUs (AMD EPYC, Intel Xeon)."]}